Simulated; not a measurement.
{"formula": "CuHgPuO5", "space_group": "C2/c", "property": "electric field gradients and quadrupole couplings", "method": {"name": "r²SCAN+U (U = 3 eV on Cu)", "program": "dft", "known_error": "These runs use the DFT code's usual PAW data, as the ground state did."}, "notes": ["The gradients are for atoms at rest. Vzz is the tensor's principal value of largest size. A coupling is the size of eQVzz/h, for the isotope's tabulated quadrupole moment Q (Stone, IAEA, INDC(NDS)-0833, 2021). A site's number counts its element's sites in the structure's order.", "Spin–orbit coupling is left out, which can move the gradients at and beside Hg and Pu. In our tests it moved some heavy elements' by next to nothing, and Bi's in Bi₂Se₃ by over half.", "We haven't compared a gradient at Hg with measurement, so the known error doesn't cover it.", "The gradients are those of the magnetic state, whose order, uneven filling of the orbitals or slight distortion can give a site a gradient or an asymmetry that the structure's symmetry forbids. Where it makes a site's atoms differ, the largest is given. An NQR line leaves out the hyperfine field of that order, which would split it.", "The remaining notes are on the crystal's structure and ground state.", "A partly filled 5f shell has several states in r²SCAN, and a calculation can end in one that is up to 0.1 eV per atom above the lowest, with another gap and another ranking of the magnetic orders.", "r²SCAN puts the filled 5f levels of plutonium too high and the empty ones too low, so the real gap may be much wider than r²SCAN's, as it was by 1.5 to 2 eV in our tests of three dioxides.", "With spin–orbit coupling a gap in r²SCAN+U is usually too narrow, so it needn't be nearer the real one than the gap without.", "r²SCAN+U can choose the wrong magnetic order, or give one to a crystal that really has none."], "caution": "The crystal's structure or ground state is in some doubt; see the notes after the results.", "values": {"sites": {"Cu": {"Vzz_1e21_V_per_m2": -21.0, "asymmetry": 0.02, "isotope": "63Cu", "quadrupole_coupling_size_MHz": 112, "highest_NQR_line_MHz": 55.9}, "Hg": {"Vzz_1e21_V_per_m2": -58.9, "asymmetry": 0.43, "Vzz_axis": "towards a neighbouring O", "isotope": "201Hg", "quadrupole_coupling_size_MHz": 551, "highest_NQR_line_MHz": 284}, "Pu": {"Vzz_1e21_V_per_m2": null}, "O1": {"Vzz_1e21_V_per_m2": -5.08, "asymmetry": 0.61, "isotope": "17O", "quadrupole_coupling_size_MHz": 3.14, "highest_NQR_line_MHz": 0.887}, "O2": {"Vzz_1e21_V_per_m2": 5.47, "asymmetry": 0.16, "isotope": "17O", "quadrupole_coupling_size_MHz": 3.39, "highest_NQR_line_MHz": 1.01}, "O3": {"Vzz_1e21_V_per_m2": 9.15, "asymmetry": 0.77, "isotope": "17O", "quadrupole_coupling_size_MHz": 5.67, "highest_NQR_line_MHz": 1.56}}}, "structure": {"cell": {"a": 6.558, "b": 10.621, "c": 7.569, "beta": 113.43}, "sites": [["Cu", "4e", 0, 0.0409, 0.25], ["Hg", "4e", 0, 0.4375, 0.25], ["Pu", "4c", 0.25, 0.25, 0], ["O", "4e", 0, 0.6768, 0.25], ["O", "8f", 0.0489, 0.1721, 0.0824], ["O", "8f", 0.2503, 0.4309, 0.16]], "relaxed_in": "r²SCAN+U (U = 3 eV on Cu)", "starting_structure": "a calculated one from the Alexandria database"}, "ground_state": {"method": "r²SCAN+U", "program": "dft", "energy_above_hull_meV_per_atom": 84, "magnetic_order": "ferrimagnetic"}, "notes_on_the_results": {"notes": ["In 10²¹ V/m², Vzz comes out as +70.5 (asymmetry 0.25) at Pu. That isn't given as a value, since the f shell may be partly filled, and this calculation can't be relied on for which of its orbitals are filled.", "The remaining notes are on the crystal's structure and ground state.", "The ground state's moments on plutonium are the spins alone, without the orbital moments that spin–orbit coupling brings. The real moments on plutonium, and their order, may be quite different, or they may vanish.", "The electrons with a U may settle in several states, and this is the lowest that a search found in this cell."]}, "run_times": {"this_property": ["r²SCAN+U single point with electric field gradients (16 atoms, 180 k-points, spin-polarised): 2.2 min on 4 vCPUs (Intel Xeon)."]}}